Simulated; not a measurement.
{"formula": "La4SnSb2", "space_group": "I-42d", "property": "magnetic ground state among collinear orders", "method": {"name": "r²SCAN+rVV10", "program": "dft", "known_error": "On metals with no moment on V to Ni or in an f shell in our tests, it told rightly whether a magnet has a net moment or is an antiferromagnet in 4 of 7, gave moments to 7 of 18 that have no magnetic order, and made weak magnets' moments several times too large. Its competing phases and elements may have used any of our builds. Put on one zero, their energies agreed within 0.13 meV per atom in nine of ten, but about one magnetic run in fifty ended in another state."}, "notes": ["The values leave out spin–orbit coupling."], "values": {"magnetic_order": "none", "kind_of_order_is_decided_in_this_method": true, "net_moment_μB_per_formula_unit": 0.0}, "structure": {"cell": {"a": 9.708, "c": 9.724}, "sites": [["La", "16e", 0.0695, 0.1789, 0.3039], ["Sn", "4a", 0, 0, 0], ["Sb", "8d", 0.3751, 0.25, 0.125]], "relaxed_in": "r²SCAN+rVV10", "starting_structure": "a calculated one from the Materials Project"}, "ground_state": {"method": "r²SCAN+rVV10", "program": "dft", "energy_above_hull_meV_per_atom": 1}, "notes_on_the_results": {"notes": ["Weak moments appear on a coarse mesh of k-points, but not on the finest."]}}